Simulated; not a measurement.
{"material": "amorphous SiO₂/largely crystalline HfO₂ with an oxide layer of Al, at 3.6×10¹⁴ cations/cm²", "family": "thinner and thicker dipole layers between amorphous silica and largely crystalline hafnia", "design": {"dopant": "Al", "codopant": null, "share": 50, "cations": 4}, "added_cations_1e14_per_cm2": {"Al": 3.63}, "method": "Learned potentials made this structure. NEP89 quenched the two films, and PET-MAD relaxed them, and then, with every mass set to 25 u, melted the middle of the stack at 5000 K, held it at 3200 K for 4.5 ps, cooled it to 1400 K in 9 ps and then to 100 K, and relaxed it. r²SCAN at 500 eV (PAW, Γ point, dipole correction) then relaxed it for up to 12 steps, towards 0.12 eV/Å. Atoms tagged 0 stayed where the potentials put them, and those tagged 2 moved as one body. The undoped stacks' and crystalline oxides' values were calculated beforehand in the DFT code, with the same PAW files. A threshold shift is the vacuum step of a blank, which is the same stack with a layer of HfO₂, less this stack's. The blank's layer has as many cations as this one. What HSE06 adds to the blank is taken from a blank with eight. No cell was tested for whether bonds still join the silica to the hafnia.", "check_against_measurements": "At this dose the method failed its check. With La, Al and Y, mean shifts from the blank were 0.165 V off, where predicting no shift gives 0.166, though the three came out in the measured order. From the stack with no layer, which wasn't the check's zero, they were 0.05 V off. The measured values were interpolated or scaled from other doses, and the other elements and quantities are unchecked at this one. Measured with Al alone, in other stacks: +40 mV for each 10¹⁴/cm² (Suarez-Segovia et al., IEEE Electron Device Letters), and +0.12 V for 0.56 nm of its oxide (Zheng et al., IEEE Transactions on Electron Devices, 2022).", "limits": "There is no silicon channel, gate metal or fixed charge, and the layer was put at the interface by hand. The potentials have no explicit long-range electrostatics. PET-MAD's energies favour large dipoles more than r²SCAN's do, so it probably exaggerates differences between layers. The slab's free faces can set its gap. The melt's height is fixed by an assumed volume for each oxide, which the added thickness mostly repeats.", "note": "This is one small glass. Its step scatters from glass to glass by 0.6 to 1.2 V, depending on the layer, so only the mean of many is a prediction. A state's shares are as the DFT code divides it among the atoms, and another division would give other shares.", "zero_of_the_shifts": "The blank only adds HfO₂ to HfO₂, which should shift nothing, yet its vacuum step lies 0.21 ± 0.05 V from that of the stack with no layer, for an unknown cause. So the zero of these shifts is unsure by about that much, and those from the blank were mostly more negative than the measured ones.", "threshold_shift_of_all_cells_V": {"mean": 0.254, "standard_error": 0.081, "cells": 128, "mean_from_the_stack_with_no_layer": 0.468}, "r2SCAN": {"vacuum_step_hafnia_less_silica_eV": -1.188, "slab_gap_eV": 4.163, "highest_filled_state_shares": {"Si": 0.0, "O": 0.95, "Hf": 0.05, "Al": 0.0}, "lowest_empty_state_shares": {"Si": 0.01, "O": 0.49, "Hf": 0.48, "Al": 0.02}, "threshold_shift_V": -0.555, "largest_force_left_eV_per_angstrom": 0.061, "dopants": {"Al": {"effective_coordination_number": 3.86, "oxygen_bond_angstrom": 1.765, "share_of_its_oxygens_on_Si": 0.29, "share_of_its_oxygens_on_Hf": 0.64}}, "Si_O_Si_bridges": 46, "oxygens_on_one_Si": 4, "O_O_bonds": 0}, "structure_from_the_learned_potentials": {"cell_angstrom": [10.5, 10.5, 28.0], "elements": "Si O O O O O O Si O Si O O Si O Si Si O O O O O O O Si O Si Si Si O Si O O Si O Si O O O Si Si O O O O O O Si Si O O O O O O Si Si O O O O O Si Si O O O O Si O Si O Si O Hf Hf O Hf Hf Hf O O Hf Hf O O Hf Hf O Hf O O O O O O O Hf O Hf Hf O O O Hf O O O O O O Hf O O Hf O O O Hf O O O Hf O O O Hf O Hf O O O O O O O Hf Hf O Hf Hf O O O O Al O Al O Al O Al O O O", "tags": "0001010101010001011001101010100111000001011010011110001100101100101111101222212122212212112121222111122122112211111112222221122111212121122121111111111111", "positions_angstrom": [[4.192, 7.309, 6.518], [10.113, 2.678, 7.194], [5.676, 0.878, 5.396], [4.457, 4.523, 12.238], [7.445, 2.252, 6.901], [3.31, 7.011, 12.03], [2.158, 2.069, 6.672], [3.837, 8.548, 11.833], [2.629, 6.923, 6.29], [1.371, 2.147, 12.516], [1.363, 6.406, 8.618], [2.352, 5.108, 10.716], [7.486, 5.762, 8.852], [6.693, 7.176, 8.739], [5.198, 10.013, 6.215], [8.72, 0.245, 10.09], [8.448, 8.192, 6.651], [7.456, 5.396, 10.413], [8.678, 7.24, 11.875], [10.499, 6.681, 6.251], [5.989, 3.708, 5.528], [3.89, 2.7, 10.535], [0.654, 7.317, 10.816], [3.377, 1.341, 7.468], [0.156, 8.759, 12.86], [1.363, 6.176, 6.99], [0.839, 9.918, 11.934], [5.959, 2.256, 6.278], [4.731, 8.756, 13.143], [1.162, 3.162, 7.354], [6.44, 9.789, 7.236], [8.513, 4.678, 12.583], [1.052, 5.897, 10.121], [10.212, 10.311, 10.765], [8.837, 1.728, 7.498], [5.156, 6.067, 6.158], [8.263, 9.516, 9.054], [6.666, 4.734, 7.898], [5.213, 7.354, 9.356], [10.102, 4.67, 12.265], [4.788, 8.552, 5.612], [5.83, 9.694, 16.644], [4.76, 5.956, 10.057], [4.737, 2.256, 7.378], [2.436, 9.531, 11.667], [1.644, 3.34, 8.909], [6.424, 5.077, 6.304], [7.134, 1.187, 12.756], [7.686, 0.537, 11.332], [2.973, 2.464, 12.958], [0.359, 3.349, 12.794], [8.926, 6.031, 8.169], [8.643, 1.626, 9.106], [3.774, 10.405, 6.884], [4.45, 2.932, 12.033], [7.654, 5.946, 11.951], [4.245, 7.67, 8.115], [7.83, 5.786, 5.803], [4.798, 8.517, 10.471], [1.404, 4.589, 6.667], [0.181, 6.012, 13.015], [10.261, 7.348, 12.179], [8.938, 6.659, 6.658], [8.978, 0.225, 6.886], [0.809, 0.705, 13.076], [2.813, 1.052, 8.965], [10.36, 4.881, 10.646], [2.473, 2.326, 9.856], [1.42, 1.853, 10.957], [3.762, 5.655, 11.3], [6.369, 6.411, 12.768], [8.029, 9.513, 7.444], [6.287, 0.29, 13.789], [9.597, 1.492, 22.178], [4.349, 9.325, 21.077], [0.85, 7.886, 22.601], [6.098, 1.49, 22.178], [0.734, 3.254, 17.031], [9.597, 6.741, 22.176], [4.41, 6.818, 18.239], [2.599, 8.209, 20.784], [7.847, 9.328, 21.08], [2.598, 6.738, 22.174], [4.392, 9.474, 18.897], [0.845, 5.446, 22.543], [0.848, 4.075, 21.075], [9.475, 5.966, 18.425], [7.843, 5.448, 22.55], [2.768, 0.335, 18.529], [0.934, 4.335, 18.86], [7.849, 2.64, 22.604], [5.89, 2.284, 12.322], [6.098, 2.961, 20.788], [0.814, 6.906, 18.698], [7.849, 7.89, 22.604], [4.347, 7.887, 22.602], [7.846, 4.078, 21.078], [1.15, 2.553, 15.152], [7.859, 8.487, 16.783], [6.31, 0.406, 18.494], [9.645, 7.593, 16.963], [2.598, 2.958, 20.783], [4.346, 2.637, 22.602], [4.276, 8.387, 16.969], [7.843, 0.199, 22.552], [9.586, 0.239, 20.593], [6.08, 4.175, 17.111], [7.52, 6.804, 18.038], [0.85, 2.637, 22.602], [2.593, 0.234, 20.592], [2.474, 5.768, 18.526], [0.35, 9.879, 15.78], [2.801, 9.678, 16.84], [4.326, 3.038, 17.284], [2.17, 2.079, 17.765], [2.336, 7.143, 16.667], [6.491, 1.685, 16.614], [0.848, 9.325, 21.076], [9.597, 8.213, 20.789], [6.093, 0.238, 20.592], [0.845, 0.196, 22.545], [4.348, 4.076, 21.075], [2.594, 5.484, 20.591], [7.615, 9.403, 18.7], [4.234, 4.37, 18.969], [6.098, 6.738, 22.177], [6.092, 5.487, 20.59], [6.034, 5.576, 18.548], [1.072, 9.66, 18.84], [8.278, 10.286, 15.77], [4.348, 0.196, 22.548], [9.547, 4.544, 17.031], [6.099, 8.212, 20.789], [4.531, 1.499, 18.515], [9.586, 5.488, 20.591], [7.884, 3.037, 17.44], [9.882, 0.885, 15.04], [9.598, 2.963, 20.789], [2.598, 1.489, 22.175], [0.915, 8.585, 17.172], [4.348, 5.445, 22.547], [4.46, 7.03, 15.298], [7.867, 4.472, 18.98], [7.649, 1.824, 18.888], [5.705, 7.512, 14.0], [4.055, 2.61, 15.436], [6.613, 0.347, 15.458], [2.705, 4.596, 16.811], [3.037, 5.976, 15.488], [2.594, 4.946, 14.236], [2.708, 3.278, 14.621], [6.968, 7.809, 15.198], [8.47, 1.597, 13.635], [9.605, 2.029, 16.708]]}, "structure_after_r2SCAN": {"cell_angstrom": [10.5, 10.5, 28.0], "elements": "Si O O O O O O Si O Si O O Si O Si Si O O O O O O O Si O Si Si Si O Si O O Si O Si O O O Si Si O O O O O O Si Si O O O O O O Si Si O O O O O Si Si O O O O Si O Si O Si O Hf Hf O Hf Hf Hf O O Hf Hf O O Hf Hf O Hf O O O O O O O Hf O Hf Hf O O O Hf O O O O O O Hf O O Hf O O O Hf O O O Hf O O O Hf O Hf O O O O O O O Hf Hf O Hf Hf O O O O Al O Al O Al O Al O O O", "tags": "0001010101010001011001101010100111000001011010011110001100101100101111101222212122212212112121222111122122112211111112222221122111212121122121111111111111", "positions_angstrom": [[4.192, 7.309, 6.518], [10.113, 2.678, 7.194], [5.676, 0.878, 5.396], [4.507, 4.57, 12.206], [7.445, 2.252, 6.901], [3.34, 7.085, 12.017], [2.158, 2.069, 6.672], [3.862, 8.618, 11.793], [2.629, 6.923, 6.29], [1.413, 2.22, 12.522], [1.363, 6.406, 8.618], [2.346, 5.153, 10.75], [7.486, 5.762, 8.852], [6.693, 7.176, 8.739], [5.198, 10.013, 6.215], [8.743, 0.249, 10.067], [8.448, 8.192, 6.651], [7.465, 5.397, 10.41], [8.7, 7.294, 11.818], [10.499, 6.681, 6.251], [5.989, 3.708, 5.528], [3.922, 2.762, 10.462], [0.684, 7.372, 10.799], [3.377, 1.341, 7.468], [0.166, 8.833, 12.818], [1.363, 6.176, 6.99], [0.871, 9.988, 11.898], [5.959, 2.256, 6.278], [4.771, 8.864, 13.081], [1.162, 3.162, 7.354], [6.44, 9.789, 7.236], [8.519, 4.749, 12.592], [1.06, 5.937, 10.126], [10.246, 10.358, 10.725], [8.837, 1.728, 7.498], [5.156, 6.067, 6.158], [8.263, 9.516, 9.054], [6.666, 4.734, 7.898], [5.213, 7.354, 9.356], [10.102, 4.735, 12.246], [4.788, 8.552, 5.612], [5.954, 9.862, 16.521], [4.748, 5.971, 10.052], [4.737, 2.256, 7.378], [2.463, 9.596, 11.638], [1.644, 3.34, 8.909], [6.424, 5.077, 6.304], [7.169, 1.262, 12.666], [7.708, 0.534, 11.292], [3.026, 2.561, 12.884], [0.363, 3.406, 12.731], [8.926, 6.031, 8.169], [8.643, 1.626, 9.106], [3.774, 10.405, 6.884], [4.495, 2.991, 11.951], [7.673, 6.003, 11.921], [4.245, 7.67, 8.115], [7.83, 5.786, 5.803], [4.817, 8.55, 10.435], [1.404, 4.589, 6.667], [0.181, 6.079, 12.993], [10.277, 7.415, 12.15], [8.938, 6.659, 6.658], [8.978, 0.225, 6.886], [0.842, 0.77, 13.053], [2.813, 1.052, 8.965], [10.347, 4.945, 10.628], [2.493, 2.339, 9.842], [1.475, 1.874, 10.972], [3.762, 5.708, 11.312], [6.387, 6.5, 12.711], [8.029, 9.513, 7.444], [6.329, 0.37, 13.699], [9.73, 1.701, 22.016], [4.482, 9.534, 20.915], [0.983, 8.095, 22.439], [6.23, 1.699, 22.016], [0.863, 3.439, 16.856], [9.73, 6.95, 22.015], [4.534, 7.002, 18.112], [2.732, 8.418, 20.622], [7.979, 9.537, 20.918], [2.731, 6.947, 22.012], [4.505, 9.658, 18.746], [0.977, 5.655, 22.381], [0.981, 4.284, 20.913], [9.614, 6.145, 18.267], [7.976, 5.657, 22.388], [2.889, 0.53, 18.371], [1.059, 4.532, 18.686], [7.982, 2.849, 22.442], [5.935, 2.343, 12.207], [6.231, 3.17, 20.627], [0.949, 7.101, 18.56], [7.982, 8.099, 22.442], [4.48, 8.096, 22.441], [7.979, 4.287, 20.916], [1.313, 2.739, 14.995], [7.991, 8.642, 16.647], [6.452, 0.61, 18.345], [9.777, 7.758, 16.819], [2.731, 3.167, 20.621], [4.478, 2.846, 22.44], [4.395, 8.58, 16.857], [7.976, 0.408, 22.391], [9.719, 0.448, 20.431], [6.216, 4.371, 16.949], [7.645, 6.995, 17.901], [0.983, 2.846, 22.44], [2.726, 0.443, 20.43], [2.601, 5.958, 18.376], [0.447, 10.059, 15.675], [2.918, 9.86, 16.698], [4.476, 3.238, 17.115], [2.271, 2.26, 17.613], [2.458, 7.323, 16.523], [6.623, 1.875, 16.456], [0.981, 9.534, 20.914], [9.729, 8.422, 20.627], [6.226, 0.447, 20.43], [0.977, 0.405, 22.383], [4.48, 4.285, 20.914], [2.727, 5.693, 20.429], [7.745, 9.602, 18.549], [4.371, 4.549, 18.806], [6.231, 6.948, 22.015], [6.225, 5.696, 20.429], [6.164, 5.762, 18.392], [1.194, 9.857, 18.696], [8.377, 10.448, 15.645], [4.481, 0.405, 22.386], [9.681, 4.739, 16.863], [6.232, 8.42, 20.627], [4.654, 1.673, 18.314], [9.718, 5.697, 20.43], [8.017, 3.234, 17.272], [9.946, 1.024, 14.921], [9.73, 3.172, 20.627], [2.731, 1.698, 22.013], [1.041, 8.765, 17.047], [4.48, 5.654, 22.385], [4.611, 7.164, 15.218], [8.0, 4.666, 18.815], [7.783, 2.029, 18.724], [5.8, 7.656, 13.917], [4.218, 2.855, 15.256], [6.716, 0.512, 15.341], [2.852, 4.781, 16.656], [3.166, 6.156, 15.358], [2.667, 5.159, 14.096], [2.844, 3.499, 14.478], [7.104, 7.973, 15.058], [8.497, 1.712, 13.528], [9.737, 2.221, 16.546]]}, "run_times": ["melt and quench of 2 cells with the learned potential PET-MAD, 64 runs (154 atoms): 1,910 to 7,190 s each on 4 vCPUs (AMD EPYC, Intel Xeon).", "r²SCAN relaxation, 128 runs (154 atoms): 103 to 840 s each on 16 vCPUs (AMD EPYC, Intel Xeon).", "HSE06 single point, 4 runs (154 atoms): 361 to 595 s each on 16 vCPUs (AMD EPYC)."]}